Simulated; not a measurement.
{"formula": "Nb2O5", "space_group": "I4/mmm", "property": "band gap", "method": {"name": "HSE06, without phonons or spin–orbit coupling, but for the values that name the coupling", "program": "dft", "known_error": "In our tests on 25 oxides of early transition metals to which it gave 2 to 4 eV, HSE06 missed the measured gap, mostly an edge of absorption, by 0.4 eV on average, and was usually too wide."}, "notes": ["Coordinates of k are in the reciprocal axes of the conventional cell.", "The remaining notes are on the crystal's structure and ground state.", "A real form can lie above another if it is made at high pressure or temperature. DFT can also misrank two forms, as r²SCAN puts rutile above anatase, and hcp Co above bcc."], "caution": "The crystal's structure or ground state is in some doubt; see the notes after the results.", "structure": {"cell": {"a": 20.461, "c": 3.801}, "sites": [["Nb", "8i", 0.1313, 0, 0], ["Nb", "8i", 0.4003, 0, 0], ["Nb", "16l", 0.1351, 0.2661, 0], ["O", "8h", 0.0697, 0.0697, 0], ["O", "8h", 0.2062, 0.2062, 0], ["O", "8j", 0.0665, 0.5, 0], ["O", "8j", 0.3553, 0.5, 0], ["O", "16l", 0.0693, 0.2098, 0], ["O", "16l", 0.0686, 0.3474, 0], ["O", "16l", 0.2104, 0.3514, 0]], "relaxed_in": "r²SCAN", "starting_structure": "a calculated one from the Materials Project"}, "values": {"band_gap_eV": 2.86, "gap_type": "indirect", "valence_top_at": "zone-boundary point k = (0.5, 0, 0.5)", "conduction_bottom_at": "Γ", "least_direct_gap_eV": 3.29, "least_direct_gap_at": "Γ", "band_gap_with_spin_orbit_eV": 2.86}, "measured": ["Measured on Nb2O5 (amorphous): band gap 3.4 eV.", "Measured on Nb2O5 (orthorhombic T-phase, Pbam): band gap 3.42 eV (powder, UV-vis spectroscopy).", "Measured on Nb2O5 (phase not stated): band gap 3.4 eV (approximate).", "Measured on Nb2O5 (orthorhombic, Pbam): band gap 3.5 eV."], "ground_state": {"method": "r²SCAN", "program": "dft", "energy_above_hull_meV_per_atom": 16, "band_gap_eV": 1.99, "magnetic_order": "none"}, "notes_on_the_results": {"notes": ["Spin–orbit coupling doesn't change the gap in r²SCAN on this structure, and so is taken not to change HSE06's.", "The remaining notes are on the crystal's structure and ground state.", "The crystal lies 16 meV per atom above another structure of this formula, a measured one (COD 1528678) in space group C2/c."]}, "run_times": {"this_property": ["HSE06 single point with band energies (56 atoms, 10 k-points, bands at 1 k-point): 3.4 min on 32 vCPUs (Intel Xeon).", "r²SCAN+SOC single point with band energies (56 atoms, 12 k-points, with a search for the band edges): 41 min on 16 vCPUs (AMD EPYC).", "Together these used 13 vCPU-hours.", "Of these, the runs added for a study of the band edges with spin–orbit coupling used 11 vCPU-hours."]}}